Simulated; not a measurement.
{"formula": "SrPd4F12", "space_group": "Im-3", "property": "a calculation that gave no result", "of": {"calculation": "magnetocrystalline anisotropy", "settings": {"functional": "r2SCAN", "self-consistent": false}}, "method": {"name": "magnetocrystalline anisotropy, for the crystal as relaxed in r²SCAN", "program": "dft"}, "notes": ["The remaining notes are on the crystal's structure and ground state.", "Without a U, r²SCAN can turn an insulating oxide or halide with moments into a metal.", "r²SCAN can give a metal moments that are too large, or that the real one lacks, and can choose the wrong order."], "caution": "The crystal's structure or ground state is in some doubt; see the notes after the results.", "structure": {"cell": {"a": 8.073}, "sites": [["Sr", "2a", 0, 0, 0], ["Pd", "8c", 0.25, 0.25, 0.25], ["F", "24g", 0, 0.1927, 0.2678]], "relaxed_in": "r²SCAN", "starting_structure": "a calculated one from the Alexandria database"}, "ground_state": {"method": "r²SCAN", "program": "dft", "energy_above_hull_meV_per_atom": 55, "magnetic_order": "antiferromagnetic"}, "notes_on_the_results": {"notes": ["The anisotropy is not settled, since the spins' response to spin–orbit coupling could not be solved.", "The remaining notes are on the crystal's structure and ground state.", "In its magnetic order, a distortion strains the crystal by up to 2.8% and shifts atoms by up to 0.08 Å, which is averaged out in the structure that is given."]}, "run_times": {"this_calculation": ["r²SCAN single point with force-theorem magnetic anisotropy, stopped by an error (17 atoms, 192 k-points, spin-polarised): 67 s on 16 vCPUs (AMD EPYC)."]}}